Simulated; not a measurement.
{"formula": "NaPuBr6", "space_group": "R-3", "property": "relaxed structure and formation energy", "method": {"name": "r²SCAN+rVV10", "program": "dft", "known_error": "On compounds of Pa to Cm in our tests, with or without rVV10, it missed over 50 measured formation enthalpies by 0.07 to 0.08 eV per atom and 147 volumes by 2.2% on average."}, "notes": ["A learned potential took the relaxation's first steps, and DFT finished it. No distortion of lower symmetry was looked for, except any that an order of spins or orbitals brings, so the crystal may be unstable against one.", "The values with spin–orbit coupling rest on a further run, with no atom moved and the spins started along c. All the others leave it out. With Pa to Cm we haven't tested the coupling's effect on the formation energy against measurement, and it can differ much between functionals and between programs.", "The hull is built from a list of measured and predicted phases of these elements, in the same method. Most of those were relaxed by a learned potential and then loosely by DFT, which in a few left the potential's cell as it was.", "In our tests the cohesive energies of Th to Cm missed by up to 1 eV per atom.", "The density takes Pu's mass number as 244.", "The formation energy is relative to bcc Na, distorted δ-Pu (not its usual form, antiferromagnetic in r²SCAN+rVV10, unlike the real metal) and solid Br₂.", "Our list of phases has no other structure of this formula, so none was compared.", "A partly filled 5f shell has several states in r²SCAN, and a calculation can end in one that is up to 0.1 eV per atom above the lowest, with another gap and another ranking of the magnetic orders.", "The moments on plutonium are the spins alone, without the orbital moment, which opposes the spin and is usually as large or larger. The real moments on plutonium, and their order, may be quite different, or they may vanish.", "Plutonium has no stable isotope, so this crystal is radioactive.", "Its gap is called direct or indirect in the zone of the magnetic cell, which is twice as large as the crystal's primitive cell and folds its bands. r²SCAN puts the filled 5f levels of plutonium too high and the empty ones too low, so the real gap may be much wider than r²SCAN's, as it was by 1.5 to 2 eV in our tests of three dioxides.", "r²SCAN+rVV10 can choose the wrong magnetic order, or give one to a crystal that really has none."], "structure": {"cell": {"a": 6.829, "c": 19.056}, "sites": [["Na", "3a", 0, 0, 0], ["Pu", "3b", 0, 0, 0.5], ["Br", "18f", 0.0248, 0.3326, 0.4191]], "relaxed_in": "r²SCAN+rVV10", "before_relaxation": {"source": "a calculated one from the Alexandria database", "space_group": "R-3", "cell": {"a": 7.168, "c": 19.46}, "sites": [["Na", "3a", 0, 0, 0], ["Pu", "3b", 0, 0, 0.5], ["Br", "18f", 0.013, 0.3143, 0.4199]]}}, "values": {"formation_energy_eV_per_atom": -1.366, "energy_above_hull_meV_per_atom": 74, "cohesive_energy_eV_per_atom": 3.08, "band_gap_eV": 0.78, "gap_is_direct": false, "least_direct_gap_eV": 0.79, "density_g_per_cm3": 4.83, "volume_Å3_per_atom": 32.07, "magnetic_order": "antiferromagnetic", "kind_of_order_is_decided_in_this_method": true, "net_moment_μB_per_formula_unit": 0.0, "formation_energy_with_spin_orbit_eV_per_atom": -1.399, "band_gap_with_spin_orbit_eV": 0.8, "dimensions_of_bonding": 3, "is_polar": false, "nearest_neighbours_Å": {"Pu–Br": 2.68, "Na–Br": 2.94}, "neighbours": {"Na": "6 Br at 2.94 Å [NaBr₆ octahedron]", "Pu": "6 Br at 2.68 Å [PuBr₆ octahedron]", "Br": "1 Pu at 2.68 Å and 1 Na at 2.94 Å"}, "lowest_mixture_of_other_formulas": [{"formula": "Na2PuBr6", "space_group": "Pnnm", "share_of_atoms": 0.562, "formation_energy_eV_per_atom": -1.68, "structure_is_from": "Alexandria"}, {"formula": "PuBr4", "space_group": "C2/c", "share_of_atoms": 0.312, "formation_energy_eV_per_atom": -1.583, "structure_is_by_analogy": true}, {"formula": "Br2", "share_of_atoms": 0.125}], "energy_above_that_mixture_meV_per_atom": 74}, "notes_on_the_results": {"notes": ["Through its 6 Br, Na shares corners with 6 Pu. Through its 6 Br, Pu shares corners with 6 Na."]}, "run_times": {"relaxation_and_ground_state": ["The learned potential PET-OMat, first guess at the structure, which DFT may not use (8 atoms): 8 s on 4 vCPUs (AMD EPYC).", "r²SCAN+rVV10 single point, 3 runs (8 atoms, spin-polarised): from 46 s (98 k-points, light settings) to 81 s (50 k-points) on 4 vCPUs (Intel Xeon), summing to 3.0 min.", "r²SCAN+rVV10 single point, 7 runs (spin-polarised): from 13 s (8 atoms, 128 k-points, light settings) to 1.7 min (16 atoms, 100 k-points) on 16 vCPUs (Intel Xeon), summing to 4.7 min.", "r²SCAN+rVV10 relaxation (8 atoms, 4×4×4 k-mesh, spin-polarised, 9 steps): 2.5 min on 16 vCPUs (Intel Xeon).", "r²SCAN+rVV10 single point with band energies, 3 runs (16 atoms, spin-polarised): from 72 s (24 k-points, bands at 12 k-points) to 2.6 min (100 k-points, bands at 145 k-points) on 16 vCPUs (Intel Xeon), summing to 5.6 min.", "r²SCAN+rVV10+SOC single point with band energies (16 atoms, 24 k-points, bands at 12 k-points): 4.1 min on 16 vCPUs (Intel Xeon).", "Together these used 4.7 vCPU-hours."]}}